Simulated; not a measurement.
{"formula": "BiOS", "space_group": "I4/mmm", "property": "surface energy and band edges", "of": {"face": "(1 0 3)", "termination": "O, with S at 0.11 Å beneath it as cut"}, "method": {"name": "r²SCAN+rVV10 on a slab, with HSE06 for the band edges that are marked so", "program": "dft", "known_error": "In our tests on ten faces, ionisation energies were on average 0.4 eV off in HSE06 and 0.8 in r²SCAN, and up to 1.1 and 1.7 too low (MgO), and seven faces' affinities 0.3 and 0.4 eV off on average, and up to 0.9 and 1.2; the surface energy is untested."}, "notes": ["The band edges are the crystal's own, and leave out the face's states in the gap.", "The cut breaks 10.9 Bi–S (3.08 Å) and 5.5 Bi–O (2.33 Å) bonds per nm², for the two new faces together.", "The slab is bare and stoichiometric. A learned potential (PET-OMat) chose its cut and starting positions, from which r²SCAN+rVV10 relaxed it, with its middle held. A reconstruction may have been missed.", "The remaining notes are on the crystal's structure and ground state.", "Without spin–orbit coupling, the gap in r²SCAN+rVV10 of a compound of Pb, Bi or Po can be far wider than the real one, as it is in PbTe and Bi₂Te₃.", "With spin–orbit coupling a gap in r²SCAN+rVV10 is usually too narrow, so it needn't be nearer the real one than the gap without."], "structure": {"cell": {"a": 3.915, "c": 14.578}, "sites": [["Bi", "4e", 0, 0, 0.1629], ["O", "4d", 0, 0.5, 0.25], ["S", "4e", 0, 0, 0.4291]], "relaxed_in": "r²SCAN+rVV10", "starting_structure": "a calculated one from the Alexandria database", "slab": {"atoms": 42, "thickness_A": 21.3, "surface_cell": {"a": 3.92, "b": 9.56, "gamma": 101.8}}}, "values": {"surface_energy_J_per_m2": 0.7, "ionisation_energy_eV": 5.15, "electron_affinity_eV": 4.56, "ionisation_energy_hse06_eV": 5.41, "electron_affinity_hse06_eV": 4.32, "gap_at_face_eV": 0.48, "filled_surface_states_above_valence_top_eV": 0.11, "tensile_surface_stress_averaged_over_directions_N_per_m": 0.8, "outer_atoms_move_out_from_slab_middle_A": {"O": -0.17}}, "ground_state": {"method": "r²SCAN+rVV10", "program": "dft", "energy_above_hull_meV_per_atom": 81, "magnetic_order": "none"}, "notes_on_the_results": {"notes": ["The values leave out spin–orbit coupling, which takes the crystal's gap from 0.58 to 0.46 eV, and can move both band edges."]}, "run_times": {"this_property": ["The learned potential PET-OMat, first guess at the structure, which DFT may not use (6 atoms): 6 s on 4 vCPUs (AMD EPYC).", "The learned potential PET-OMat, screening and relaxations of candidate slabs, 3 runs (at most 128 atoms): from 31 s (1 face) to 4.3 min (12 faces) on 16 vCPUs (AMD EPYC), summing to 5.7 min.", "r²SCAN+rVV10 relaxation in a fixed cell, 5 runs (cell with vacuum): from 21 s (24 atoms, 18 k-points, 6 steps) to 44 s (36 atoms, 18 k-points, 8 steps) on 16 vCPUs (AMD EPYC), summing to 2.9 min.", "r²SCAN+rVV10 single point, 7 runs (cell with vacuum): from 10 s (30 atoms, 9 k-points) to 32 s (42 atoms, 24 k-points) on 16 vCPUs (AMD EPYC), summing to 2.5 min.", "r²SCAN+rVV10 single point (24 atoms, 15 k-points, cell with vacuum): 29 s on 4 vCPUs (AMD EPYC).", "r²SCAN+rVV10 single point, 3 runs (6 atoms): from 7 s (288 k-points) to 16 s (312 k-points) on 4 vCPUs, summing to 31 s.", "r²SCAN+rVV10 single point (30 atoms, 24 k-points, cell with vacuum): 25 s on 16 vCPUs (Intel Xeon).", "r²SCAN+rVV10 single point with band energies, 3 runs (cell with vacuum): from 42 s (42 atoms, 24 k-points, bands at 24 k-points) to 47 s (36 atoms, 32 k-points, bands at 32 k-points) on 16 vCPUs (AMD EPYC), summing to 2.2 min.", "r²SCAN+rVV10 single point with band energies, 2 runs (6 atoms, bands at 1 k-point): 6 s (147 k-points) and 6 s (243 k-points) on 4 vCPUs (AMD EPYC).", "HSE06 single point with band energies (6 atoms, 147 k-points, bands at 3 k-points): 12 s on 16 vCPUs (AMD EPYC).", "HSE06 single point, 3 runs (cell with vacuum): from 48 s (30 atoms, 9 k-points) to 53 s (30 atoms, 10 k-points) on 16 vCPUs (AMD EPYC), summing to 2.5 min.", "r²SCAN+rVV10 relaxation in a fixed cell (30 atoms, 12 k-points, cell with vacuum, 6 steps): 61 s on 4 vCPUs (Intel Xeon 6975P-C).", "Together these used 4.6 vCPU-hours.", "These runs were for 3 cuts of its faces together."]}}